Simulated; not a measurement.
{"material": "amorphous Cu₆₃N₁₆Ti₁₄Ni₇", "nominal_atomic_percent": {"Cu": 63.0, "N": 16.0, "Ni": 7.0, "Ti": 14.0}, "how_its_cells_were_made": "The learned potential PET-MAD-S 1.6 cooled 6 melts of about 100 atoms (starting temperature 2800 to 2900 K) at 61 to 190 K/ps, with its pressure corrected to DFT's, to 45% of their starting temperature, and then to 300 K in a few ps. VASP, in r²SCAN at one k-point, without spin, then relaxed each glass's atoms and volume at 0 K. Springs keep nitrogen atoms from pairing while a cell is hot, so a real melt might lose that nitrogen as gas. So fast a quench leaves more disorder than a real glass has, and the composition may really crystallise or unmix.", "caution": "Some of these results are doubtful; see the notes after them.", "cell": "Number 4 of 6. One cell's values scatter about the glass's.", "atoms_in_the_cell": {"Cu": 64, "N": 16, "Ni": 7, "Ti": 14}, "structure": {"method": "A learned potential's quench, relaxed in r²SCAN by VASP.", "cubic_cell_side_angstrom": 10.582, "positions_angstrom": {"Cu": [[6.72, 3.3, 5.28], [2.41, 1.43, 8.64], [8.91, 0.03, 3.67], [1.24, 7.6, 5.77], [4.55, 5.13, 7.1], [2.69, 7.6, 9.76], [4.9, 1.54, 4.96], [8.75, 2.58, 3.87], [5.9, 10.22, 2.41], [9.11, 3.52, 6.27], [0.62, 2.63, 7.42], [2.07, 2.05, 2.03], [0.27, 7.53, 8.04], [0.34, 5.12, 7.13], [3.51, 0.13, 3.11], [6.55, 0.15, 10.53], [3.5, 5.32, 9.95], [9.42, 3.5, 8.74], [2.71, 9.11, 1.17], [9.85, 1.21, 5.84], [1.65, 0.63, 0.23], [5.8, 1.99, 7.18], [4.9, 3.53, 8.94], [8.06, 1.13, 1.51], [0.33, 1.62, 3.75], [3.51, 2.66, 6.68], [7.23, 2.42, 9.62], [5.25, 9.8, 5.13], [0.44, 9.87, 5.02], [6.37, 10.17, 7.62], [6.09, 4.26, 3.0], [6.59, 1.88, 3.19], [3.99, 0.12, 7.11], [10.32, 2.05, 1.42], [5.73, 2.58, 0.85], [2.58, 1.97, 4.49], [1.78, 0.85, 6.37], [3.42, 6.13, 3.74], [4.13, 4.52, 1.58], [4.34, 3.95, 4.75], [0.92, 5.87, 4.07], [2.43, 6.41, 7.76], [4.17, 0.57, 0.87], [3.02, 6.69, 1.42], [7.28, 0.85, 5.33], [4.85, 1.17, 9.2], [4.32, 8.47, 3.27], [2.3, 4.05, 3.34], [4.79, 8.24, 8.18], [2.46, 4.0, 8.27], [8.15, 1.6, 7.56], [0.61, 3.56, 5.12], [0.92, 2.9, 9.96], [8.0, 3.49, 1.65], [4.29, 2.44, 2.76], [2.83, 9.68, 5.1], [0.99, 9.28, 9.68], [2.43, 5.04, 5.79], [7.08, 4.0, 7.81], [10.34, 4.12, 2.78], [1.68, 4.51, 1.06], [1.06, 10.37, 2.54], [3.32, 2.77, 0.02], [0.91, 5.49, 9.52]], "N": [[9.18, 7.72, 0.25], [7.69, 4.83, 6.06], [8.66, 10.56, 0.06], [8.61, 7.33, 5.25], [6.91, 6.19, 3.41], [6.19, 7.01, 0.68], [9.78, 6.15, 2.88], [8.29, 8.72, 2.81], [5.52, 6.94, 6.59], [6.37, 9.05, 9.33], [8.14, 5.17, 0.62], [9.07, 10.42, 7.94], [0.52, 8.52, 2.17], [8.84, 7.6, 7.98], [7.1, 9.51, 5.78], [7.12, 5.72, 8.76]], "Ni": [[3.35, 9.88, 9.48], [5.36, 6.56, 2.3], [0.33, 10.03, 7.54], [1.91, 8.08, 3.39], [2.41, 8.86, 7.53], [5.69, 6.02, 4.86], [9.86, 4.36, 0.36]], "Ti": [[9.83, 0.85, 9.42], [9.91, 7.96, 3.79], [3.86, 7.51, 5.88], [6.38, 5.24, 10.43], [7.06, 8.16, 4.25], [7.39, 6.51, 6.96], [8.3, 9.02, 9.32], [9.47, 9.34, 1.33], [5.16, 8.53, 0.21], [0.25, 6.8, 1.32], [8.84, 8.99, 6.46], [7.88, 6.83, 1.72], [8.89, 6.21, 9.5], [8.45, 5.55, 4.38]]}}, "density": {"method": "The volume that VASP's r²SCAN gave after the learned potential's quench.", "known_error": "Against 31 measured amorphous metals it was 3% high on average, and its root-mean-square error in a change was 9%.", "g_per_cm3": 7.53}, "resistivity": {"method": "Calculated by the Kubo–Greenwood formula, in r²SCAN without spin, by our plane-wave PAW DFT code, at 500 eV on a shifted 3×3×3 mesh. The formula's delta function is broadened to a half-width of 0.1 eV at 1/e of its height. The conductivity is averaged over the axes. The structure is VASP's relaxed one, with no thermal motion, so the temperature enters only by the Fermi function. Spin–orbit coupling, localisation beyond the cell, and a real sample's impurities, voids and surfaces are left out.", "known_error": "It narrowly missed our bar on 93 measured amorphous metals with under 40% of Mn, Fe and Co. It was about 10% low on average, and the root-mean-square error of the logarithm was 26% (32% among films), against 53% for one constant. By a split made afterwards, the 71 that are based on transition metals give 21% against 28%, with 83% of clearly different pairs in the right order, where our bar is 85%. All ten that measure over 300 µΩ cm came out at 0.4 to 0.7 of that. Only one of the 93 held nitrogen, and none was a boride or phosphide of an early transition metal.", "at_300_k_microohm_cm": 152.0, "at_other_broadenings_microohm_cm": {"0.05 eV": 165.0, "0.2 eV": 136.0, "0.4 eV": 141.0}, "notes_on_the_results": {"cautions": ["Among the checked alloys that were calculated at 100 to 200 µΩ cm, one constant did as well as this method (22%), so a small difference from another such alloy may not be real."]}}, "density_of_states": {"method": "Our sums over the same levels, in r²SCAN without spin, by our plane-wave PAW DFT code, each broadened by exp(−x²/s²) with s = 0.15 eV, and counting both spins.", "known_error": "It wasn't checked against measurements. A measured Sommerfeld coefficient is larger than the bare one, by the electrons' coupling to vibrations and spins.", "at_the_fermi_level_per_ev_and_atom": 0.36}, "notes_on_the_results": {"caution": ["Some or all of this alloy's cells have partly unmixed, into domains about as wide as a cell. So the values can depend on the cell's size, and needn't be a uniform glass's."]}, "run_times": ["r²SCAN ground state and Kubo–Greenwood sums in our DFT code (101 atoms): 239 s on 16 vCPUs (AMD EPYC)."]}